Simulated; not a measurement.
{"formula": "Li4Ni5O10", "space_group": "P-1", "property": "magnetic ground state among collinear orders", "method": {"name": "r²SCAN+U (U = 2.4 eV on Ni)", "program": "dft", "known_error": "On oxides and halides with a U in our tests, it told rightly whether a magnet has a net moment or is an antiferromagnet in 158 of 184, missed measured ordered moments by 0.3 μB on average, and gave an order to 10 of 11 that really have none. Its competing phases and elements may have used any of our builds. Put on one zero, their energies agreed within 0.13 meV per atom in nine of ten, but about one magnetic run in fifty ended in another state."}, "notes": ["The moments are spins alone, and a site's is that within a sphere whose radius is about 0.4 of its atom's shortest bond.", "A label such as Ni1 counts that element's sites, in the structure's order.", "In our tests on oxides of divalent Mn or Ni, the gap in r²SCAN with a U was mostly too narrow, by up to 1.8 eV."], "caution": "Some of these results are doubtful; see the notes after them.", "values": {"magnetic_order": "antiferromagnetic", "kind_of_order_is_decided_in_this_method": true, "net_moment_μB_per_formula_unit": 0.0, "site_moments_μB": {"Ni1": [1.67, -1.67], "Ni2": [0.97, -0.97], "O1": [0.07, -0.07], "O2": [0.15, -0.15], "O3": [0.08, -0.08], "O4": [0.07, -0.07], "O5": [0.11, -0.11]}, "list_of_orders": [{"order": "the ground state's order (spins opposed in all of the Ni1–Ni2 pairs at 2.81 Å, all of the Ni2–Ni2 pairs at 2.86 Å, all of the Ni1–Ni2 pairs at 5.00 Å and none at 5.03 Å)", "energy_meV_per_magnetic_atom": -5.0}, {"order": "spins opposed in none of the Ni1–Ni2 pairs at 2.81 Å, all of the Ni2–Ni2 pairs at 2.86 Å, all of the Ni1–Ni2 pairs at 5.00 Å and none at 5.03 Å", "energy_meV_per_magnetic_atom": -4.6}, {"order": "spins opposed in all of the Ni1–Ni2 pairs at 2.81 Å, all of the Ni2–Ni2 pairs at 2.86 Å, none of the Ni1–Ni2 pairs at 5.00 Å and all at 5.03 Å", "energy_meV_per_magnetic_atom": -4.4}, {"order": "parallel spins", "energy_meV_per_magnetic_atom": 0}]}, "structure": {"cell": {"a": 5.032, "b": 5.768, "c": 6.354, "alpha": 104.72, "beta": 96.67, "gamma": 107.58}, "sites": [["Li", "2i", 0.1966, 0.8853, 0.3903], ["Li", "2i", 0.3996, 0.307, 0.8117], ["Ni", "1a", 0, 0, 0], ["Ni", "2i", 0.2031, 0.4029, 0.3997], ["Ni", "2i", 0.3952, 0.7973, 0.7978], ["O", "2i", 0.1041, 0.9185, 0.7007], ["O", "2i", 0.1241, 0.4662, 0.6839], ["O", "2i", 0.3266, 0.337, 0.1267], ["O", "2i", 0.3327, 0.8745, 0.0913], ["O", "2i", 0.4793, 0.7381, 0.514]], "relaxed_in": "r²SCAN+U (U = 2.4 eV on Ni)", "starting_structure": "a calculated one from the Materials Project"}, "ground_state": {"method": "r²SCAN+U", "program": "dft", "energy_above_hull_meV_per_atom": 17}, "notes_on_the_results": {"notes": ["By their coarse meshes of k-points, the list's energies can be several meV off.", "Spins are opposed in all of the Ni1–Ni2 pairs at 2.80 Å and in all of the Ni2–Ni2 pairs at 2.86 Å. The spins form alternating (010) layers, 1.0 to 2.1 Å apart.", "This is the lowest state found from 18 collinear starts. The list's distances and energies, per magnetic atom, are from rougher runs with fewer k-points, on the structure relaxed from parallel spins. With the two compared states relaxed and with the full k-points, this state lies 5.2 meV per magnetic atom below parallel spins. The list leaves out further states, from −4.1 up. The atoms that count as magnetic here are 3/5 of the Ni.", "The electrons with a U may settle in several states, and this is the lowest that a search found in this cell."]}}